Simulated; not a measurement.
{"material": "Fe(110) on Si₃N₄(0001) (β-silicon nitride structure)", "family": "metal films on covalent crystals", "design": {"metal": "Fe(110)", "substrate": "Si3N4(0001)"}, "interface": "Fe(110) on Si₃N₄(0001) (β-silicon nitride structure)", "metal_structure": "bcc", "model": "A clean film on a clean face, at 0 K. It is strained to a common cell with at least six of its atoms to a layer, and never to a smaller one or a multiple of that, even where the two lattices match, so it usually meets the face at many different sites. The work of adhesion is the work to part them, or twice the metal's surface energy if that is less. The contact angle follows from it by the Young–Dupré equation.", "method": "r²SCAN+rVV10 with PAW at 450 eV, in the DFT code. The learned potential PET-MAD searched for the face's reconstruction and the film's placing, and DFT relaxed the lowest that it found, with the ceramic's lower half held and the film's outer layers rigid. There is no dipole correction. Each material's crystal and surface energy, and an insulator's band edges, were calculated once beforehand, and aren't among this design's timed runs.", "check_against_measurements": {"summary": "This method failed its check. The work of adhesion was compared with published wetting, mostly read at second hand. Nearly all is of liquid drops, whose works were divided by 0.78, the median ratio of the liquids' measured tensions to the calculated surface energies. On 27 pairs, changes were 0.65 J/m² off, where 0.45 was allowed and predicting none gives 0.61, and the values were 0.7 J/m² too high on average, perhaps because the measured faces were oxidised. Changes of metal on one crystal were 0.44 off, against 0.70, and changes of crystal 0.92, against 0.36. The angle was not scored, and the height and the barrier are unchecked. Only six of the listed crystals were compared, and no film of Sb, Bi or a compound.", "properties": {}}, "known_limit": "The work to part is the strained film's, while the metal's surface energy is the unstrained one. The contact angle, the cap on the work of adhesion and any interface energy therefore mix the two, and may be biased where the strain changes the film's area by over 5%, as it does in this cell. The size of that bias wasn't calculated.", "warnings": ["PET-MAD has no spin and distorts iron films, so this placing is little better than random. A defect left in the film can lower the work by about 0.25 J/m².", "The pair was screened for reactions by a potential with no spin, which can miss this metal's."], "work_of_adhesion_J_per_m2": 2.81, "work_to_part_J_per_m2": 2.81, "work_to_part_before_sides_relax_J_per_m2": 4.08, "work_to_part_by_PET_MAD_J_per_m2": 3.19, "given_back_as_sides_relax_J_per_m2": {"film": 0.26, "ceramic": 1.01}, "contact_angle_degrees": 91, "metal_surface_energy_J_per_m2": 2.84, "ceramic_surface_energy_mean_of_both_faces_J_per_m2": 3.14, "first_layer_above_highest_ceramic_atom_angstrom": 1.33, "first_layer_to_nearest_ceramic_atom": {"Fe–Si": {"least_angstrom": 2.2, "mean_angstrom": 2.61, "film_atoms": 16, "film_atoms_near_the_least": 9, "near_means_within_angstrom": 0.35}, "Fe–N": {"least_angstrom": 1.92, "mean_angstrom": 2.26, "film_atoms": 16, "film_atoms_near_the_least": 10, "near_means_within_angstrom": 0.35}}, "in_the_top_angstrom_of_a_cell_of_the_bare_face": "4 N and 3 Si", "area_angstrom2": 99.9, "film_principal_strains": [0.0697, 0.013], "angle_as_laid_between_film_shortest_in_plane_bond_and_face_shortest_repeat_degrees": 8.9, "k_mesh": [4, 2, 1], "electron_barrier_with_HSE06_edges_eV": 3.61, "ceramic_HSE06_gap_on_its_mesh_eV": 5.77, "barrier_range_over_the_middle_atoms_eV": 0.68, "barrier_definition": "The bulk's HSE06 conduction edge, lined up on the electrostatic potential at the slab's middle atoms, less the slab's r²SCAN+rVV10 Fermi level. The range is the span of those atoms' line-ups. That span is between single sites of a thin, relaxed slab, and isn't the mean's error. In 173 test designs the innermost atoms alone moved the mean by at most about 0.25 eV.", "bulk_HSE06_and_r2SCAN_edges_seconds_on_16_CPUs": 40, "structure_relaxed_by_PET_MAD": {"cell_angstrom": [[7.595, 0.0, 0.0], [-0.0, 13.155, 0.0], [0.0, 0.0, 25.985]], "elements": ["Si", "Si", "Si", "Si", "Si", "Si", "N", "N", "N", "N", "N", "N", "N", "N", "Si", "Si", "Si", "Si", "Si", "Si", "N", "N", "N", "N", "N", "N", "N", "N", "Si", "Si", "Si", "Si", "Si", "Si", "N", "N", "N", "N", "N", "N", "N", "N", "Si", "Si", "Si", "Si", "Si", "Si", "N", "N", "N", "N", "N", "N", "N", "N", "Si", "Si", "Si", "Si", "Si", "Si", "N", "N", "N", "N", "N", "N", "N", "N", "Si", "Si", "Si", "Si", "Si", "Si", "N", "N", "N", "N", "N", "N", "N", "N", "Fe", "Fe", "Fe", "Fe", "Fe", "Fe", "Fe", "Fe", "Fe", "Fe", "Fe", "Fe", "Fe", "Fe", "Fe", "Fe", "Fe", "Fe", "Fe", "Fe", "Fe", "Fe", "Fe", "Fe", "Fe", "Fe", "Fe", "Fe", "Fe", "Fe", "Fe", "Fe", "Fe", "Fe", "Fe", "Fe", "Fe", "Fe", "Fe", "Fe", "Fe", "Fe", "Fe", "Fe", "Fe", "Fe", "Fe", "Fe", "Fe", "Fe", "Fe", "Fe", "Fe", "Fe", "Fe", "Fe", "Fe", "Fe", "Fe", "Fe", "Fe", "Fe", "Fe", "Fe"], "positions_angstrom": [[5.374, 4.94, 6.086], [1.577, 11.517, 6.086], [7.376, 2.885, 6.134], [3.579, 9.463, 6.134], [3.218, 6.413, 6.392], [7.016, 12.99, 6.392], [1.299, 0.071, 6.286], [5.097, 6.649, 6.286], [6.45, 1.471, 6.015], [2.652, 8.049, 6.015], [3.501, 4.756, 5.941], [7.298, 11.334, 5.941], [6.804, 4.268, 5.5], [3.006, 10.845, 5.5], [5.332, 1.457, 7.413], [1.534, 8.035, 7.413], [3.554, 3.791, 7.425], [7.352, 10.368, 7.425], [2.172, 1.129, 7.339], [5.97, 7.707, 7.339], [1.731, 6.329, 7.454], [5.529, 12.906, 7.454], [5.205, 4.229, 7.655], [1.408, 10.807, 7.655], [1.021, 2.484, 7.339], [4.819, 9.061, 7.339], [3.681, 2.038, 7.194], [7.478, 8.616, 7.194], [6.004, 5.059, 8.875], [2.207, 11.636, 8.875], [0.212, 2.671, 8.875], [4.01, 9.248, 8.875], [1.379, 5.426, 8.875], [5.176, 12.003, 8.875], [2.391, 0.204, 8.875], [6.189, 6.781, 8.875], [6.223, 1.969, 8.875], [2.426, 8.546, 8.875], [2.779, 4.405, 8.875], [6.576, 10.982, 8.875], [0.0, 4.385, 8.875], [3.798, 10.962, 8.875], [5.354, 1.508, 10.293], [1.617, 8.068, 10.326], [3.595, 3.933, 10.332], [7.428, 10.511, 10.327], [2.429, 1.18, 10.324], [6.281, 7.77, 10.296], [1.398, 6.34, 10.359], [5.215, 12.93, 10.363], [5.178, 4.621, 10.344], [1.427, 11.2, 10.354], [0.974, 2.134, 10.348], [4.854, 8.768, 10.308], [3.786, 2.219, 10.267], [0.055, 8.801, 10.288], [6.068, 5.08, 11.708], [2.319, 11.676, 11.719], [0.133, 2.586, 11.82], [4.063, 9.223, 11.794], [1.352, 5.405, 11.847], [5.271, 12.025, 11.868], [2.563, 0.233, 11.73], [6.37, 6.774, 11.652], [6.08, 2.09, 11.725], [2.478, 8.559, 11.732], [2.758, 4.369, 11.805], [6.613, 10.941, 11.804], [0.0, 4.312, 11.939], [3.874, 10.947, 11.999], [5.415, 1.626, 13.248], [1.872, 8.076, 13.279], [3.586, 4.363, 13.342], [-0.111, 10.686, 13.309], [1.851, 0.45, 13.306], [5.69, 7.036, 13.215], [1.335, 6.422, 13.267], [5.387, 13.067, 13.276], [5.043, 5.289, 13.101], [1.276, 11.739, 13.082], [0.728, 1.761, 13.257], [4.757, 8.487, 13.208], [4.211, 2.712, 13.866], [0.321, 8.974, 13.542], [7.545, 7.175, 14.625], [9.004, 9.386, 15.175], [9.587, 11.915, 14.865], [7.053, 0.988, 14.626], [8.578, 2.842, 14.874], [9.844, 5.6, 14.801], [11.235, 8.171, 14.844], [11.396, 10.536, 14.85], [12.872, 12.324, 15.036], [10.816, 1.085, 15.131], [11.33, 3.64, 15.559], [12.914, 5.678, 15.039], [13.579, 9.087, 14.63], [7.149, 11.003, 15.488], [13.575, 3.111, 15.022], [7.505, 4.832, 15.126], [6.963, 6.364, 16.732], [7.336, 8.744, 16.621], [8.861, 11.107, 16.822], [6.837, -0.259, 16.745], [7.432, 2.029, 16.667], [8.993, 4.664, 16.71], [9.451, 7.366, 16.604], [10.661, 9.489, 16.738], [11.231, 12.108, 16.583], [9.207, 0.302, 16.6], [9.968, 2.531, 16.753], [11.272, 5.643, 16.75], [12.662, 7.811, 16.642], [12.981, 10.213, 16.642], [12.68, 1.204, 16.532], [13.315, 4.328, 16.915], [7.978, 7.294, 18.466], [8.928, 9.761, 18.466], [9.877, 12.227, 18.466], [7.978, 0.717, 18.466], [8.928, 3.183, 18.466], [9.877, 5.65, 18.466], [10.826, 8.116, 18.466], [11.776, 10.583, 18.466], [12.725, 13.05, 18.466], [10.826, 1.539, 18.466], [11.776, 4.005, 18.466], [12.725, 6.472, 18.466], [13.675, 8.939, 18.466], [7.029, 11.405, 18.466], [13.675, 2.361, 18.466], [7.029, 4.828, 18.466], [6.554, 6.883, 20.485], [7.504, 9.35, 20.485], [8.453, 11.816, 20.485], [6.554, 0.306, 20.485], [7.504, 2.772, 20.485], [8.453, 5.239, 20.485], [9.402, 7.705, 20.485], [10.352, 10.172, 20.485], [11.301, 12.638, 20.485], [9.402, 1.128, 20.485], [10.352, 3.594, 20.485], [11.301, 6.061, 20.485], [12.251, 8.528, 20.485], [13.2, 10.994, 20.485], [12.251, 1.95, 20.485], [13.2, 4.417, 20.485]]}, "structure_relaxed_by_DFT": {"cell_angstrom": [[7.595, 0.0, 0.0], [-0.0, 13.155, 0.0], [0.0, 0.0, 25.985]], "elements": ["Si", "Si", "Si", "Si", "Si", "Si", "N", "N", "N", "N", "N", "N", "N", "N", "Si", "Si", "Si", "Si", "Si", "Si", "N", "N", "N", "N", "N", "N", "N", "N", "Si", "Si", "Si", "Si", "Si", "Si", "N", "N", "N", "N", "N", "N", "N", "N", "Si", "Si", "Si", "Si", "Si", "Si", "N", "N", "N", "N", "N", "N", "N", "N", "Si", "Si", "Si", "Si", "Si", "Si", "N", "N", "N", "N", "N", "N", "N", "N", "Si", "Si", "Si", "Si", "Si", "Si", "N", "N", "N", "N", "N", "N", "N", "N", "Fe", "Fe", "Fe", "Fe", "Fe", "Fe", "Fe", "Fe", "Fe", "Fe", "Fe", "Fe", "Fe", "Fe", "Fe", "Fe", "Fe", "Fe", "Fe", "Fe", "Fe", "Fe", "Fe", "Fe", "Fe", "Fe", "Fe", "Fe", "Fe", "Fe", "Fe", "Fe", "Fe", "Fe", "Fe", "Fe", "Fe", "Fe", "Fe", "Fe", "Fe", "Fe", "Fe", "Fe", "Fe", "Fe", "Fe", "Fe", "Fe", "Fe", "Fe", "Fe", "Fe", "Fe", "Fe", "Fe", "Fe", "Fe", "Fe", "Fe", "Fe", "Fe", "Fe", "Fe"], "positions_angstrom": [[5.374, 4.94, 6.086], [1.577, 11.517, 6.086], [7.376, 2.885, 6.134], [3.579, 9.463, 6.134], [3.218, 6.413, 6.392], [7.016, 12.99, 6.392], [1.299, 0.071, 6.286], [5.097, 6.649, 6.286], [6.45, 1.471, 6.015], [2.652, 8.049, 6.015], [3.501, 4.756, 5.941], [7.298, 11.334, 5.941], [6.804, 4.268, 5.5], [3.006, 10.845, 5.5], [5.332, 1.457, 7.413], [1.534, 8.035, 7.413], [3.554, 3.791, 7.425], [7.352, 10.368, 7.425], [2.172, 1.129, 7.339], [5.97, 7.707, 7.339], [1.731, 6.329, 7.454], [5.529, 12.906, 7.454], [5.205, 4.229, 7.655], [1.408, 10.807, 7.655], [1.021, 2.484, 7.339], [4.819, 9.061, 7.339], [3.681, 2.038, 7.194], [7.478, 8.616, 7.194], [6.004, 5.059, 8.875], [2.207, 11.636, 8.875], [0.212, 2.671, 8.875], [4.01, 9.248, 8.875], [1.379, 5.426, 8.875], [5.176, 12.003, 8.875], [2.391, 0.204, 8.875], [6.189, 6.781, 8.875], [6.223, 1.969, 8.875], [2.426, 8.546, 8.875], [2.779, 4.405, 8.875], [6.576, 10.982, 8.875], [0.0, 4.385, 8.875], [3.798, 10.962, 8.875], [5.384, 1.503, 10.313], [1.582, 8.078, 10.299], [3.62, 3.938, 10.329], [7.406, 10.507, 10.324], [2.451, 1.178, 10.319], [6.245, 7.766, 10.315], [1.393, 6.348, 10.353], [5.184, 12.934, 10.331], [5.212, 4.617, 10.363], [1.402, 11.177, 10.341], [1.019, 2.163, 10.33], [4.81, 8.733, 10.328], [3.814, 2.222, 10.304], [0.015, 8.791, 10.271], [6.112, 5.084, 11.733], [2.285, 11.624, 11.72], [0.213, 2.603, 11.826], [3.997, 9.177, 11.822], [1.407, 5.448, 11.869], [5.185, 11.996, 11.815], [2.526, 0.178, 11.683], [6.316, 6.793, 11.707], [6.183, 2.046, 11.734], [2.384, 8.596, 11.71], [2.831, 4.438, 11.806], [6.583, 10.984, 11.771], [0.061, 4.335, 11.948], [3.834, 10.896, 11.93], [5.477, 1.533, 13.225], [1.621, 8.146, 13.186], [3.702, 4.25, 13.294], [-0.19, 10.749, 13.307], [1.81, 0.41, 13.237], [5.626, 7.047, 13.28], [1.392, 6.439, 13.29], [5.171, 13.036, 13.153], [5.201, 5.17, 13.22], [1.301, 11.727, 13.146], [0.86, 1.841, 13.243], [4.589, 8.434, 13.274], [4.182, 2.583, 13.781], [0.192, 9.047, 13.483], [7.579, 7.038, 14.986], [8.726, 9.511, 15.202], [9.551, 12.022, 15.12], [7.456, 0.731, 14.99], [8.565, 2.97, 14.99], [9.565, 5.422, 15.015], [10.767, 7.975, 14.95], [11.507, 10.387, 15.075], [12.344, 12.779, 15.013], [10.562, 1.33, 15.103], [11.241, 3.729, 15.429], [12.411, 6.08, 15.302], [13.497, 8.87, 14.949], [6.589, 11.294, 15.367], [13.259, 2.331, 15.341], [6.685, 4.621, 14.95], [6.267, 6.69, 17.053], [7.173, 9.148, 17.064], [8.152, 11.599, 17.1], [6.208, 0.104, 17.068], [7.184, 2.584, 17.1], [8.112, 5.031, 16.998], [9.082, 7.492, 16.979], [10.071, 9.953, 17.09], [10.943, 12.428, 17.079], [9.015, 0.903, 17.004], [9.89, 3.332, 17.148], [10.925, 5.834, 17.094], [11.964, 8.294, 17.013], [12.814, 10.76, 17.124], [11.861, 1.687, 17.133], [12.889, 4.217, 17.12], [7.637, 7.058, 19.036], [8.586, 9.525, 19.036], [9.535, 11.992, 19.036], [7.637, 0.481, 19.036], [8.586, 2.948, 19.036], [9.535, 5.414, 19.036], [10.485, 7.881, 19.036], [11.434, 10.347, 19.036], [12.384, 12.814, 19.036], [10.485, 1.303, 19.036], [11.434, 3.77, 19.036], [12.384, 6.236, 19.036], [13.333, 8.703, 19.036], [6.687, 11.17, 19.036], [13.333, 2.125, 19.036], [6.687, 4.592, 19.036], [6.212, 6.648, 21.055], [7.162, 9.114, 21.055], [8.111, 11.581, 21.055], [6.212, 0.07, 21.055], [7.162, 2.536, 21.055], [8.111, 5.003, 21.055], [9.061, 7.47, 21.055], [10.01, 9.936, 21.055], [10.959, 12.403, 21.055], [9.061, 0.892, 21.055], [10.01, 3.359, 21.055], [10.959, 5.825, 21.055], [11.909, 8.292, 21.055], [12.858, 10.758, 21.055], [11.909, 1.714, 21.055], [12.858, 4.181, 21.055]]}, "notes_on_the_results": {"warnings": ["Relaxed from where they part, the two sides would give 2.92 J/m². The work to part is less, since a side lies lower when it's relaxed as it was first made."]}, "run_times": ["search of a film's placings with PET-MAD (148 atoms): 434 s on 16 vCPUs (AMD EPYC).", "r²SCAN+rVV10 relaxation of a slab (148 atoms): 2,161 s on 60 vCPUs (AMD EPYC).", "r²SCAN+rVV10 relaxation of a slab, 5 runs (64 to 84 atoms): 130 to 572 s each on 16 vCPUs (AMD EPYC, Intel Xeon).", "r²SCAN+rVV10 levels of a slab (148 atoms): 138 s on 60 vCPUs (Intel Xeon)."]}